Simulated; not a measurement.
{"material": "amorphous Be₀.₆Nb₀.₄O₁.₆ on GaN", "family": "amorphous insulators on GaN and silicon carbide", "design": {"channel": "GaN", "host": "Be", "guest": "Nb", "share": 0.4, "nitrogen": 0}, "what": "one periodic stack of amorphous Be₀.₆Nb₀.₄O₁.₆ and GaN(0001), with two interfaces", "formula": "Be30Ga120Nb20H18N120O89", "method": "Quenched from the melt with the learned potential PET-MAD, and partly relaxed in r²SCAN with the channel's inner planes held. The barriers use this stack's line-up, HSE06 edges for the channel, and dielectric-dependent PBE0 edges for the vibrating glass. The channel is two mirrored halves, whose backs are capped with hydrogen and face each other across a gap.", "check_against_measurements": {"summary": "Barriers for holes were compared with 18 photoemission values from three groups, mostly of simple oxides on GaN. A change of insulator within one group's values was 0.63 eV off, against 1.03 eV for predicting no change, but among the metal oxides alone it was hardly better than predicting no change. Barriers for electrons failed the same check (1.6 eV off, no better than no change), and oxynitrides, the interface's own dipole and the other properties are unchecked.", "properties": {"barrier for holes": {"bar": "missed, with an error in a change of 0.63 eV, where 0.5 was allowed and predicting no change gives 1.03", "least_change_taken_as_resolved": "0.65 eV"}}, "failed": {"barrier for electrons": "an error in a change of 1.63 eV, against a bar of 0.50 and 1.60 for predicting no change"}}, "known_limit": "Against 12 measured cases on GaN and SiC, ten of this method's conduction edges were within about 0.8 eV, as often high as low. MgO's was about 3 eV too low, and that of an oxide of Al and Ti 1.5 eV too high. So a change in the barrier for electrons between insulators was no better than predicting none.", "caveats": ["By our own rule, a cell is partly crystallised if its cations' strongest Bragg peak is over half a perfect crystal's. Glassy ones have 0.15 to 0.4 of it, and some lie between.", "The hybrid's gaps of these glasses can miss those of real films by about 2 eV either way. Silica's is 9.9 eV against a measured 8.9 (Afanas'ev and Stesmans, 2000), and MgO's barriers on GaN are 2.3 eV for holes and 0.1 for electrons, against a measured 1.2 and 2.8 (Supardan and colleagues, 2019)."], "quench_ps": 14.7, "partly_crystallised": false, "strongest_bragg_peak_of_the_cations": 0.145, "barriers_ev": {"electrons": 1.11, "holes": 1.624}, "r2scan_gap_at_one_k_point_ev": 2.378, "largest_force_left_ev_angstrom": 0.29, "structure_from_learned_potential": {"lattice_angstrom": [[9.567, 5.524, 0.0], [-9.567, 5.524, 0.0], [0.0, 0.0, 47.411]], "sites_fractional": [["Ga", 0.9998, 0.5003, 0.5928], ["Ga", 0.1658, 0.8374, 0.5909], ["Ga", 0.9968, 0.9979, 0.5898], ["Ga", 0.1627, 0.3402, 0.5933], ["Ga", 0.3422, 0.6664, 0.5935], ["Ga", 0.3343, 0.1751, 0.5921], ["Ga", 0.5029, 0.5001, 0.5893], ["Ga", 0.6686, 0.8323, 0.5909], ["Ga", 0.4933, 0.9957, 0.5929], ["Ga", 0.6639, 0.3298, 0.5905], ["Ga", 0.8323, 0.6628, 0.5916], ["Ga", 0.8271, 0.1642, 0.5904], ["N", 0.1717, 0.6682, 0.5806], ["N", 0.3316, 0.0061, 0.5783], ["N", 0.1633, 0.1709, 0.5795], ["N", 0.3338, 0.4982, 0.578], ["N", 0.5021, 0.8331, 0.5783], ["N", 0.5014, 0.3331, 0.5769], ["N", 0.6703, 0.6682, 0.5773], ["N", 0.8317, 0.0005, 0.5777], ["N", 0.6591, 0.1608, 0.5778], ["N", 0.8328, 0.4974, 0.5781], ["N", 0.997, 0.8291, 0.5774], ["N", 0.9942, 0.3322, 0.5782], ["Ga", 0.1678, 0.6667, 0.538], ["Ga", 0.3338, 0.0015, 0.5373], ["Ga", 0.1668, 0.1681, 0.5377], ["Ga", 0.333, 0.4998, 0.5372], ["Ga", 0.5001, 0.8332, 0.5373], ["Ga", 0.5001, 0.3328, 0.5364], ["Ga", 0.6676, 0.6671, 0.5366], ["Ga", 0.8328, 0.9999, 0.5367], ["Ga", 0.6651, 0.1654, 0.5369], ["Ga", 0.8334, 0.4997, 0.5371], ["Ga", 0.9994, 0.8322, 0.5366], ["Ga", 0.9995, 0.3333, 0.5372], ["N", 0.0, 0.5, 0.5235], ["N", 0.1667, 0.8333, 0.5235], ["N", 0.0, 0.0, 0.5235], ["N", 0.1667, 0.3333, 0.5235], ["N", 0.3333, 0.6667, 0.5235], ["N", 0.3333, 0.1667, 0.5235], ["N", 0.5, 0.5, 0.5235], ["N", 0.6667, 0.8333, 0.5235], ["N", 0.5, 0.0, 0.5235], ["N", 0.6667, 0.3333, 0.5235], ["N", 0.8333, 0.6667, 0.5235], ["N", 0.8333, 0.1667, 0.5235], ["Ga", 0.0, 0.5, 0.4822], ["Ga", 0.1667, 0.8333, 0.4822], ["Ga", 0.0, 0.0, 0.4822], ["Ga", 0.1667, 0.3333, 0.4822], ["Ga", 0.3333, 0.6667, 0.4822], ["Ga", 0.3333, 0.1667, 0.4822], ["Ga", 0.5, 0.5, 0.4822], ["Ga", 0.6667, 0.8333, 0.4822], ["Ga", 0.5, 0.0, 0.4822], ["Ga", 0.6667, 0.3333, 0.4822], ["Ga", 0.8333, 0.6667, 0.4822], ["Ga", 0.8333, 0.1667, 0.4822], ["N", 0.1667, 0.6667, 0.4687], ["N", 0.3333, 1.0, 0.4687], ["N", 0.1667, 0.1667, 0.4687], ["N", 0.3333, 0.5, 0.4687], ["N", 0.5, 0.8333, 0.4687], ["N", 0.5, 0.3333, 0.4687], ["N", 0.6667, 0.6667, 0.4687], ["N", 0.8333, 1.0, 0.4687], ["N", 0.6667, 0.1667, 0.4687], ["N", 0.8333, 0.5, 0.4687], ["N", 0.0, 0.8333, 0.4687], ["N", 1.0, 0.3333, 0.4687], ["Ga", 0.1667, 0.6667, 0.4275], ["Ga", 0.3333, 1.0, 0.4275], ["Ga", 0.1667, 0.1667, 0.4275], ["Ga", 0.3333, 0.5, 0.4275], ["Ga", 0.5, 0.8333, 0.4275], ["Ga", 0.5, 0.3333, 0.4275], ["Ga", 0.6667, 0.6667, 0.4275], ["Ga", 0.8333, 1.0, 0.4275], ["Ga", 0.6667, 0.1667, 0.4275], ["Ga", 0.8333, 0.5, 0.4275], ["Ga", 0.0, 0.8333, 0.4275], ["Ga", 1.0, 0.3333, 0.4275], ["N", 0.0, 0.5, 0.414], ["N", 0.1667, 0.8333, 0.414], ["N", 0.0, 0.0, 0.414], ["N", 0.1667, 0.3333, 0.414], ["N", 0.3333, 0.6667, 0.414], ["N", 0.3333, 0.1667, 0.414], ["N", 0.5, 0.5, 0.414], ["N", 0.6667, 0.8333, 0.414], ["N", 0.5, 0.0, 0.414], ["N", 0.6667, 0.3333, 0.414], ["N", 0.8333, 0.6667, 0.414], ["N", 0.8333, 0.1667, 0.414], ["Ga", 0.0, 0.5, 0.3727], ["Ga", 0.1667, 0.8333, 0.3727], ["Ga", 0.0, 0.0, 0.3727], ["Ga", 0.1667, 0.3333, 0.3727], ["Ga", 0.3333, 0.6667, 0.3727], ["Ga", 0.3333, 0.1667, 0.3727], ["Ga", 0.5, 0.5, 0.3727], ["Ga", 0.6667, 0.8333, 0.3727], ["Ga", 0.5, 0.0, 0.3727], ["Ga", 0.6667, 0.3333, 0.3727], ["Ga", 0.8333, 0.6667, 0.3727], ["Ga", 0.8333, 0.1667, 0.3727], ["N", 0.1667, 0.6667, 0.3592], ["N", 0.3333, 1.0, 0.3592], ["N", 0.1667, 0.1667, 0.3592], ["N", 0.3333, 0.5, 0.3592], ["N", 0.5, 0.8333, 0.3592], ["N", 0.5, 0.3333, 0.3592], ["N", 0.6667, 0.6667, 0.3592], ["N", 0.8333, 1.0, 0.3592], ["N", 0.6667, 0.1667, 0.3592], ["N", 0.8333, 0.5, 0.3592], ["N", 0.0, 0.8333, 0.3592], ["N", 1.0, 0.3333, 0.3592], ["H", 0.3333, 1.0, 0.3377], ["H", 0.1667, 0.1667, 0.3377], ["H", 0.3333, 0.5, 0.3377], ["H", 0.5, 0.8333, 0.3377], ["H", 0.6667, 0.6667, 0.3377], ["H", 0.6667, 0.1667, 0.3377], ["H", 0.8333, 0.5, 0.3377], ["H", 0.0, 0.8333, 0.3377], ["H", 1.0, 0.3333, 0.3377], ["Ga", 0.9989, 0.4978, 0.0019], ["Ga", 0.165, 0.8353, 0.9998], ["Ga", 0.0018, 0.0025, 0.0011], ["Ga", 0.1652, 0.3363, 0.9994], ["Ga", 0.3347, 0.6675, 0.0011], ["Ga", 0.3372, 0.1699, 0.9997], ["Ga", 0.5002, 0.5015, 0.0006], ["Ga", 0.6656, 0.8334, 0.9999], ["Ga", 0.5002, 0.0022, 0.0013], ["Ga", 0.6689, 0.336, 0.0007], ["Ga", 0.8374, 0.669, 0.0003], ["Ga", 0.833, 0.168, 0.0017], ["N", 0.1669, 0.6689, 0.0128], ["N", 0.3312, 0.0006, 0.0135], ["N", 0.17, 0.171, 0.0126], ["N", 0.333, 0.4998, 0.0136], ["N", 0.5007, 0.8359, 0.0141], ["N", 0.5015, 0.3356, 0.0141], ["N", 0.669, 0.6676, 0.0129], ["N", 0.8326, 0.9996, 0.0134], ["N", 0.666, 0.1683, 0.0139], ["N", 0.8339, 0.5022, 0.0145], ["N", 0.0014, 0.8351, 0.0143], ["N", 0.0, 0.3329, 0.0151], ["Ga", 0.1669, 0.6674, 0.0546], ["Ga", 0.3327, 0.0002, 0.0547], ["Ga", 0.1677, 0.1678, 0.0543], ["Ga", 0.333, 0.4994, 0.0548], ["Ga", 0.5004, 0.8338, 0.055], ["Ga", 0.5002, 0.3335, 0.0549], ["Ga", 0.6672, 0.6667, 0.0545], ["Ga", 0.8331, 0.9996, 0.0548], ["Ga", 0.6666, 0.1672, 0.055], ["Ga", 0.8332, 0.5004, 0.0551], ["Ga", 0.0004, 0.8333, 0.055], ["Ga", 0.0005, 0.3332, 0.0554], ["N", 0.0, 0.5, 0.0683], ["N", 0.1667, 0.8333, 0.0683], ["N", 0.0, 0.0, 0.0683], ["N", 0.1667, 0.3333, 0.0683], ["N", 0.3333, 0.6667, 0.0683], ["N", 0.3333, 0.1667, 0.0683], ["N", 0.5, 0.5, 0.0683], ["N", 0.6667, 0.8333, 0.0683], ["N", 0.5, 0.0, 0.0683], ["N", 0.6667, 0.3333, 0.0683], ["N", 0.8333, 0.6667, 0.0683], ["N", 0.8333, 0.1667, 0.0683], ["Ga", 0.0, 0.5, 0.1096], ["Ga", 0.1667, 0.8333, 0.1096], ["Ga", 0.0, 0.0, 0.1096], ["Ga", 0.1667, 0.3333, 0.1096], ["Ga", 0.3333, 0.6667, 0.1096], ["Ga", 0.3333, 0.1667, 0.1096], ["Ga", 0.5, 0.5, 0.1096], ["Ga", 0.6667, 0.8333, 0.1096], ["Ga", 0.5, 0.0, 0.1096], ["Ga", 0.6667, 0.3333, 0.1096], ["Ga", 0.8333, 0.6667, 0.1096], ["Ga", 0.8333, 0.1667, 0.1096], ["N", 0.1667, 0.6667, 0.1231], ["N", 0.3333, 1.0, 0.1231], ["N", 0.1667, 0.1667, 0.1231], ["N", 0.3333, 0.5, 0.1231], ["N", 0.5, 0.8333, 0.1231], ["N", 0.5, 0.3333, 0.1231], ["N", 0.6667, 0.6667, 0.1231], ["N", 0.8333, 1.0, 0.1231], ["N", 0.6667, 0.1667, 0.1231], ["N", 0.8333, 0.5, 0.1231], ["N", 0.0, 0.8333, 0.1231], ["N", 1.0, 0.3333, 0.1231], ["Ga", 0.1667, 0.6667, 0.1643], ["Ga", 0.3333, 1.0, 0.1643], ["Ga", 0.1667, 0.1667, 0.1643], ["Ga", 0.3333, 0.5, 0.1643], ["Ga", 0.5, 0.8333, 0.1643], ["Ga", 0.5, 0.3333, 0.1643], ["Ga", 0.6667, 0.6667, 0.1643], ["Ga", 0.8333, 1.0, 0.1643], ["Ga", 0.6667, 0.1667, 0.1643], ["Ga", 0.8333, 0.5, 0.1643], ["Ga", 0.0, 0.8333, 0.1643], ["Ga", 1.0, 0.3333, 0.1643], ["N", 0.0, 0.5, 0.1778], ["N", 0.1667, 0.8333, 0.1778], ["N", 0.0, 0.0, 0.1778], ["N", 0.1667, 0.3333, 0.1778], ["N", 0.3333, 0.6667, 0.1778], ["N", 0.3333, 0.1667, 0.1778], ["N", 0.5, 0.5, 0.1778], ["N", 0.6667, 0.8333, 0.1778], ["N", 0.5, 0.0, 0.1778], ["N", 0.6667, 0.3333, 0.1778], ["N", 0.8333, 0.6667, 0.1778], ["N", 0.8333, 0.1667, 0.1778], ["Ga", 0.0, 0.5, 0.2191], ["Ga", 0.1667, 0.8333, 0.2191], ["Ga", 0.0, 0.0, 0.2191], ["Ga", 0.1667, 0.3333, 0.2191], ["Ga", 0.3333, 0.6667, 0.2191], ["Ga", 0.3333, 0.1667, 0.2191], ["Ga", 0.5, 0.5, 0.2191], ["Ga", 0.6667, 0.8333, 0.2191], ["Ga", 0.5, 0.0, 0.2191], ["Ga", 0.6667, 0.3333, 0.2191], ["Ga", 0.8333, 0.6667, 0.2191], ["Ga", 0.8333, 0.1667, 0.2191], ["N", 0.1667, 0.6667, 0.2326], ["N", 0.3333, 1.0, 0.2326], ["N", 0.1667, 0.1667, 0.2326], ["N", 0.3333, 0.5, 0.2326], ["N", 0.5, 0.8333, 0.2326], ["N", 0.5, 0.3333, 0.2326], ["N", 0.6667, 0.6667, 0.2326], ["N", 0.8333, 1.0, 0.2326], ["N", 0.6667, 0.1667, 0.2326], ["N", 0.8333, 0.5, 0.2326], ["N", 0.0, 0.8333, 0.2326], ["N", 1.0, 0.3333, 0.2326], ["H", 0.3333, 1.0, 0.2541], ["H", 0.1667, 0.1667, 0.2541], ["H", 0.3333, 0.5, 0.2541], ["H", 0.5, 0.8333, 0.2541], ["H", 0.6667, 0.6667, 0.2541], ["H", 0.6667, 0.1667, 0.2541], ["H", 0.8333, 0.5, 0.2541], ["H", 0.0, 0.8333, 0.2541], ["H", 1.0, 0.3333, 0.2541], ["O", 0.5161, 0.1642, 0.7567], ["Nb", 0.1793, 0.319, 0.7491], ["O", 0.6633, 0.4572, 0.8559], ["O", 0.0069, 0.6352, 0.914], ["O", 0.4282, 0.9367, 0.8302], ["O", 0.7611, 0.5527, 0.7217], ["O", 0.17, 0.5251, 0.8267], ["Be", 0.8338, 0.8825, 0.6437], ["O", 0.4569, 0.349, 0.8211], ["O", 0.7113, 0.7495, 0.7174], ["Nb", 0.4933, 0.7405, 0.9353], ["Be", 0.726, 0.606, 0.8437], ["Be", 0.9989, 0.8414, 0.9494], ["O", 0.2154, 0.8664, 0.7641], ["O", 0.1197, 0.7453, 0.8204], ["O", 0.7916, 0.1522, 0.6291], ["Be", 0.9719, 0.2533, 0.6962], ["O", 0.8362, 0.1787, 0.963], ["O", 0.4606, 0.1754, 0.8594], ["O", 0.0269, 0.1878, 0.7668], ["Nb", 0.8815, 0.4888, 0.7111], ["Be", 0.8646, 0.534, 0.6446], ["Be", 0.1822, 0.6726, 0.6827], ["Be", 0.2812, 0.5213, 0.6475], ["O", 0.9752, 0.9608, 0.6278], ["O", 0.5382, 0.8175, 0.6759], ["O", 0.9657, 0.5231, 0.865], ["Be", 0.7767, 0.9389, 0.8305], ["O", 0.4351, 0.3028, 0.9065], ["Be", 0.7003, 0.5208, 0.8853], ["O", 0.3491, 0.2367, 0.6292], ["O", 0.5595, 0.728, 0.7613], ["O", 0.3386, 0.9914, 0.7148], ["O", 0.4479, 0.9452, 0.6295], ["O", 0.6813, 0.8175, 0.6306], ["O", 0.5827, 0.9742, 0.7271], ["Nb", 0.804, 0.5619, 0.7708], ["Be", 0.8925, 0.0393, 0.7741], ["Nb", 0.8856, 0.9311, 0.7085], ["O", 0.3951, 0.8273, 0.9186], ["Be", 0.3044, 0.8845, 0.6423], ["Nb", 0.4405, 0.366, 0.6584], ["Be", 0.4, 0.4444, 0.8306], ["O", 0.4832, 0.008, 0.9625], ["O", 0.8991, 0.0961, 0.6974], ["O", 0.7379, 0.1471, 0.7804], ["Nb", 0.3102, 0.5502, 0.8793], ["Be", 0.0954, 0.9489, 0.6422], ["O", 0.6397, 0.8113, 0.9617], ["Be", 0.055, 0.4355, 0.6499], ["Be", 0.5743, 0.7048, 0.8197], ["O", 0.9613, 0.8906, 0.9173], ["Be", 0.8078, 0.7989, 0.7982], ["O", 0.8891, 0.3722, 0.9152], ["O", 0.4925, 0.4883, 0.9611], ["O", 0.0491, 0.6356, 0.6996], ["O", 0.9394, 0.321, 0.671], ["O", 0.6011, 0.1053, 0.6777], ["Be", 0.0095, 0.5051, 0.8952], ["Nb", 0.871, 0.525, 0.9378], ["Be", 0.2368, 0.463, 0.6958], ["O", 0.0975, 0.356, 0.7148], ["O", 0.6598, 0.3084, 0.6299], ["O", 0.9733, 0.4725, 0.9637], ["O", 0.168, 0.8708, 0.6295], ["O", 0.245, 0.4881, 0.7726], ["Nb", 0.8172, 0.8593, 0.8901], ["O", 0.3162, 0.4216, 0.6701], ["Be", 0.276, 0.868, 0.736], ["O", 0.6992, 0.4852, 0.9166], ["O", 0.4349, 0.5858, 0.9109], ["O", 0.1547, 0.4096, 0.6285], ["Nb", 0.2733, 0.8597, 0.8007], ["O", 0.0083, 0.98, 0.9633], ["Be", 0.7144, 0.7889, 0.7493], ["O", 0.6141, 0.8519, 0.8311], ["O", 0.333, 0.7689, 0.7259], ["Nb", 0.7462, 0.2448, 0.6554], ["Nb", 0.6639, 0.1453, 0.746], ["Be", 0.5589, 0.3144, 0.8421], ["O", 0.5984, 0.2273, 0.8168], ["O", 0.3362, 0.0412, 0.9079], ["O", 0.665, 0.8487, 0.907], ["O", 0.8668, 0.5717, 0.807], ["O", 0.6766, 0.3646, 0.962], ["O", 0.3556, 0.6708, 0.9629], ["Be", 0.6748, 0.6007, 0.6446], ["Nb", 0.2479, 0.0891, 0.7021], ["O", 0.5419, 0.5056, 0.627], ["Nb", 0.0001, 0.5215, 0.8281], ["O", 0.3335, 0.7287, 0.7881], ["O", 0.292, 0.8229, 0.6726], ["O", 0.793, 0.2863, 0.721], ["O", 0.6242, 0.4181, 0.7732], ["Be", 0.4063, 0.1736, 0.8881], ["O", 0.8181, 0.9537, 0.7476], ["O", 0.6161, 0.5456, 0.6747], ["O", 0.8855, 0.6842, 0.9614], ["O", 0.855, 0.954, 0.8023], ["O", 0.4316, 0.2415, 0.6859], ["O", 0.8082, 0.7362, 0.7689], ["O", 0.7999, 0.4447, 0.6727], ["O", 0.8177, 0.6325, 0.6312], ["O", 0.8793, 0.3394, 0.8179], ["O", 0.133, 0.3406, 0.9613], ["Be", 0.9922, 0.0274, 0.9341], ["O", 0.9284, 0.5181, 0.7524], ["O", 0.3376, 0.0681, 0.8052], ["O", 0.2371, 0.2302, 0.7214], ["O", 0.8578, 0.9697, 0.8593], ["O", 0.3274, 0.4189, 0.8593], ["O", 0.3191, 0.2843, 0.771], ["O", 0.3454, 0.5277, 0.7224], ["O", 0.9745, 0.1392, 0.9194], ["Be", 0.4611, 0.092, 0.8325], ["Nb", 0.381, 0.6592, 0.7506], ["Nb", 0.4474, 0.2506, 0.7876], ["O", 0.8556, 0.8452, 0.6732], ["Be", 0.6867, 0.616, 0.7026], ["Be", 0.4811, 0.844, 0.8427], ["Nb", 0.5127, 0.3542, 0.9415], ["O", 0.7089, 0.6899, 0.8202], ["O", 0.3934, 0.6581, 0.6311], ["Be", 0.2912, 0.5755, 0.8046], ["Nb", 0.9757, 0.2881, 0.9383], ["O", 0.1624, 0.856, 0.9588], ["O", 0.1918, 0.546, 0.6722], ["O", 0.4292, 0.5785, 0.8152], ["Nb", 0.3365, 0.9394, 0.9372], ["O", 0.0607, 0.9568, 0.7191], ["O", 0.7664, 0.6817, 0.8753], ["O", 0.9737, 0.4996, 0.6319], ["O", 0.3789, 0.1887, 0.9611], ["Be", 0.5334, 0.7719, 0.6444], ["O", 0.1677, 0.0399, 0.6678], ["Be", 0.7359, 0.2368, 0.8067], ["O", 0.1395, 0.4809, 0.898], ["O", 0.3876, 0.7224, 0.8632], ["Nb", 0.4749, 0.922, 0.6919]]}, "structure_after_r2scan": {"lattice_angstrom": [[9.567, 5.524, 0.0], [-9.567, 5.524, 0.0], [0.0, 0.0, 47.411]], "sites_fractional": [["Ga", 0.998, 0.4957, 0.5935], ["Ga", 0.1634, 0.8333, 0.5903], ["Ga", 0.9954, 0.9951, 0.5898], ["Ga", 0.1617, 0.3382, 0.5937], ["Ga", 0.3398, 0.6621, 0.5938], ["Ga", 0.3333, 0.172, 0.592], ["Ga", 0.5019, 0.4974, 0.5902], ["Ga", 0.6671, 0.8308, 0.5907], ["Ga", 0.49, 0.9923, 0.5938], ["Ga", 0.6651, 0.3289, 0.5912], ["Ga", 0.8311, 0.66, 0.5925], ["Ga", 0.8257, 0.1612, 0.59], ["N", 0.1694, 0.6639, 0.5807], ["N", 0.3302, 0.003, 0.5784], ["N", 0.1626, 0.1687, 0.5797], ["N", 0.3333, 0.4955, 0.5782], ["N", 0.4996, 0.831, 0.5787], ["N", 0.5019, 0.3315, 0.5774], ["N", 0.669, 0.6655, 0.5778], ["N", 0.8308, 0.9981, 0.5774], ["N", 0.6566, 0.1586, 0.5784], ["N", 0.8332, 0.4963, 0.5783], ["N", 0.9947, 0.8262, 0.5773], ["N", 0.9934, 0.3295, 0.5783], ["Ga", 0.1673, 0.6656, 0.5381], ["Ga", 0.3339, 0.0013, 0.5373], ["Ga", 0.1667, 0.168, 0.5378], ["Ga", 0.3331, 0.4995, 0.5373], ["Ga", 0.4996, 0.8333, 0.5375], ["Ga", 0.5005, 0.333, 0.5367], ["Ga", 0.6677, 0.6667, 0.5369], ["Ga", 0.8328, 0.9998, 0.5365], ["Ga", 0.6644, 0.1652, 0.5372], ["Ga", 0.8336, 0.4998, 0.5373], ["Ga", 0.9988, 0.8315, 0.5366], ["Ga", 0.9996, 0.3333, 0.5373], ["N", 0.0, 0.5, 0.5235], ["N", 0.1667, 0.8333, 0.5235], ["N", 0.0, 0.0, 0.5235], ["N", 0.1667, 0.3333, 0.5235], ["N", 0.3333, 0.6667, 0.5235], ["N", 0.3333, 0.1667, 0.5235], ["N", 0.5, 0.5, 0.5235], ["N", 0.6667, 0.8333, 0.5235], ["N", 0.5, 0.0, 0.5235], ["N", 0.6667, 0.3333, 0.5235], ["N", 0.8333, 0.6667, 0.5235], ["N", 0.8333, 0.1667, 0.5235], ["Ga", 0.0, 0.5, 0.4822], ["Ga", 0.1667, 0.8333, 0.4822], ["Ga", 0.0, 0.0, 0.4822], ["Ga", 0.1667, 0.3333, 0.4822], ["Ga", 0.3333, 0.6667, 0.4822], ["Ga", 0.3333, 0.1667, 0.4822], ["Ga", 0.5, 0.5, 0.4822], ["Ga", 0.6667, 0.8333, 0.4822], ["Ga", 0.5, 0.0, 0.4822], ["Ga", 0.6667, 0.3333, 0.4822], ["Ga", 0.8333, 0.6667, 0.4822], ["Ga", 0.8333, 0.1667, 0.4822], ["N", 0.1667, 0.6667, 0.4687], ["N", 0.3333, 1.0, 0.4687], ["N", 0.1667, 0.1667, 0.4687], ["N", 0.3333, 0.5, 0.4687], ["N", 0.5, 0.8333, 0.4687], ["N", 0.5, 0.3333, 0.4687], ["N", 0.6667, 0.6667, 0.4687], ["N", 0.8333, 1.0, 0.4687], ["N", 0.6667, 0.1667, 0.4687], ["N", 0.8333, 0.5, 0.4687], ["N", 0.0, 0.8333, 0.4687], ["N", 1.0, 0.3333, 0.4687], ["Ga", 0.1667, 0.6667, 0.4275], ["Ga", 0.3333, 1.0, 0.4275], ["Ga", 0.1667, 0.1667, 0.4275], ["Ga", 0.3333, 0.5, 0.4275], ["Ga", 0.5, 0.8333, 0.4275], ["Ga", 0.5, 0.3333, 0.4275], ["Ga", 0.6667, 0.6667, 0.4275], ["Ga", 0.8333, 1.0, 0.4275], ["Ga", 0.6667, 0.1667, 0.4275], ["Ga", 0.8333, 0.5, 0.4275], ["Ga", 0.0, 0.8333, 0.4275], ["Ga", 1.0, 0.3333, 0.4275], ["N", 0.0, 0.5, 0.414], ["N", 0.1667, 0.8333, 0.414], ["N", 0.0, 0.0, 0.414], ["N", 0.1667, 0.3333, 0.414], ["N", 0.3333, 0.6667, 0.414], ["N", 0.3333, 0.1667, 0.414], ["N", 0.5, 0.5, 0.414], ["N", 0.6667, 0.8333, 0.414], ["N", 0.5, 0.0, 0.414], ["N", 0.6667, 0.3333, 0.414], ["N", 0.8333, 0.6667, 0.414], ["N", 0.8333, 0.1667, 0.414], ["Ga", 0.0, 0.5, 0.3727], ["Ga", 0.1667, 0.8333, 0.3727], ["Ga", 0.0, 0.0, 0.3727], ["Ga", 0.1667, 0.3333, 0.3727], ["Ga", 0.3333, 0.6667, 0.3727], ["Ga", 0.3333, 0.1667, 0.3727], ["Ga", 0.5, 0.5, 0.3727], ["Ga", 0.6667, 0.8333, 0.3727], ["Ga", 0.5, 0.0, 0.3727], ["Ga", 0.6667, 0.3333, 0.3727], ["Ga", 0.8333, 0.6667, 0.3727], ["Ga", 0.8333, 0.1667, 0.3727], ["N", 0.1667, 0.6667, 0.3592], ["N", 0.3333, 1.0, 0.3592], ["N", 0.1667, 0.1667, 0.3592], ["N", 0.3333, 0.5, 0.3592], ["N", 0.5, 0.8333, 0.3592], ["N", 0.5, 0.3333, 0.3592], ["N", 0.6667, 0.6667, 0.3592], ["N", 0.8333, 1.0, 0.3592], ["N", 0.6667, 0.1667, 0.3592], ["N", 0.8333, 0.5, 0.3592], ["N", 0.0, 0.8333, 0.3592], ["N", 1.0, 0.3333, 0.3592], ["H", 0.3333, 1.0, 0.3377], ["H", 0.1667, 0.1667, 0.3377], ["H", 0.3333, 0.5, 0.3377], ["H", 0.5, 0.8333, 0.3377], ["H", 0.6667, 0.6667, 0.3377], ["H", 0.6667, 0.1667, 0.3377], ["H", 0.8333, 0.5, 0.3377], ["H", 0.0, 0.8333, 0.3377], ["H", 1.0, 0.3333, 0.3377], ["Ga", 1.0, 0.4985, 0.0016], ["Ga", 0.1686, 0.8356, 0.9988], ["Ga", 0.0045, 0.0016, 0.9999], ["Ga", 0.167, 0.3382, 0.9997], ["Ga", 0.3366, 0.6699, 0.9998], ["Ga", 0.3381, 0.1765, 0.9993], ["Ga", 0.5046, 0.5064, 0.0006], ["Ga", 0.6695, 0.8368, 0.0008], ["Ga", 0.5011, 0.003, 0.0006], ["Ga", 0.6678, 0.3393, 0.9995], ["Ga", 0.8408, 0.6702, 0.9994], ["Ga", 0.8359, 0.1698, 0.0009], ["N", 0.169, 0.6693, 0.0127], ["N", 0.3336, 0.0055, 0.0125], ["N", 0.1694, 0.1715, 0.0127], ["N", 0.3359, 0.5034, 0.0133], ["N", 0.5025, 0.8376, 0.014], ["N", 0.5039, 0.3398, 0.0142], ["N", 0.6742, 0.6714, 0.0132], ["N", 0.8372, 0.0022, 0.0132], ["N", 0.6675, 0.1712, 0.0126], ["N", 0.834, 0.5024, 0.014], ["N", 0.0047, 0.8352, 0.0138], ["N", 0.0014, 0.3342, 0.0151], ["Ga", 0.1671, 0.6674, 0.0544], ["Ga", 0.3327, 0.0007, 0.0542], ["Ga", 0.1672, 0.1676, 0.0542], ["Ga", 0.3334, 0.5002, 0.0545], ["Ga", 0.5002, 0.8337, 0.0549], ["Ga", 0.5006, 0.3342, 0.0549], ["Ga", 0.6682, 0.667, 0.0545], ["Ga", 0.8341, 0.0002, 0.0546], ["Ga", 0.6668, 0.1677, 0.0544], ["Ga", 0.833, 0.5004, 0.0548], ["Ga", 0.0006, 0.8332, 0.0546], ["Ga", 0.0005, 0.3334, 0.0553], ["N", 0.0, 0.5, 0.0683], ["N", 0.1667, 0.8333, 0.0683], ["N", 0.0, 0.0, 0.0683], ["N", 0.1667, 0.3333, 0.0683], ["N", 0.3333, 0.6667, 0.0683], ["N", 0.3333, 0.1667, 0.0683], ["N", 0.5, 0.5, 0.0683], ["N", 0.6667, 0.8333, 0.0683], ["N", 0.5, 0.0, 0.0683], ["N", 0.6667, 0.3333, 0.0683], ["N", 0.8333, 0.6667, 0.0683], ["N", 0.8333, 0.1667, 0.0683], ["Ga", 0.0, 0.5, 0.1096], ["Ga", 0.1667, 0.8333, 0.1096], ["Ga", 0.0, 0.0, 0.1096], ["Ga", 0.1667, 0.3333, 0.1096], ["Ga", 0.3333, 0.6667, 0.1096], ["Ga", 0.3333, 0.1667, 0.1096], ["Ga", 0.5, 0.5, 0.1096], ["Ga", 0.6667, 0.8333, 0.1096], ["Ga", 0.5, 0.0, 0.1096], ["Ga", 0.6667, 0.3333, 0.1096], ["Ga", 0.8333, 0.6667, 0.1096], ["Ga", 0.8333, 0.1667, 0.1096], ["N", 0.1667, 0.6667, 0.1231], ["N", 0.3333, 1.0, 0.1231], ["N", 0.1667, 0.1667, 0.1231], ["N", 0.3333, 0.5, 0.1231], ["N", 0.5, 0.8333, 0.1231], ["N", 0.5, 0.3333, 0.1231], ["N", 0.6667, 0.6667, 0.1231], ["N", 0.8333, 1.0, 0.1231], ["N", 0.6667, 0.1667, 0.1231], ["N", 0.8333, 0.5, 0.1231], ["N", 0.0, 0.8333, 0.1231], ["N", 1.0, 0.3333, 0.1231], ["Ga", 0.1667, 0.6667, 0.1643], ["Ga", 0.3333, 1.0, 0.1643], ["Ga", 0.1667, 0.1667, 0.1643], ["Ga", 0.3333, 0.5, 0.1643], ["Ga", 0.5, 0.8333, 0.1643], ["Ga", 0.5, 0.3333, 0.1643], ["Ga", 0.6667, 0.6667, 0.1643], ["Ga", 0.8333, 1.0, 0.1643], ["Ga", 0.6667, 0.1667, 0.1643], ["Ga", 0.8333, 0.5, 0.1643], ["Ga", 0.0, 0.8333, 0.1643], ["Ga", 1.0, 0.3333, 0.1643], ["N", 0.0, 0.5, 0.1778], ["N", 0.1667, 0.8333, 0.1778], ["N", 0.0, 0.0, 0.1778], ["N", 0.1667, 0.3333, 0.1778], ["N", 0.3333, 0.6667, 0.1778], ["N", 0.3333, 0.1667, 0.1778], ["N", 0.5, 0.5, 0.1778], ["N", 0.6667, 0.8333, 0.1778], ["N", 0.5, 0.0, 0.1778], ["N", 0.6667, 0.3333, 0.1778], ["N", 0.8333, 0.6667, 0.1778], ["N", 0.8333, 0.1667, 0.1778], ["Ga", 0.0, 0.5, 0.2191], ["Ga", 0.1667, 0.8333, 0.2191], ["Ga", 0.0, 0.0, 0.2191], ["Ga", 0.1667, 0.3333, 0.2191], ["Ga", 0.3333, 0.6667, 0.2191], ["Ga", 0.3333, 0.1667, 0.2191], ["Ga", 0.5, 0.5, 0.2191], ["Ga", 0.6667, 0.8333, 0.2191], ["Ga", 0.5, 0.0, 0.2191], ["Ga", 0.6667, 0.3333, 0.2191], ["Ga", 0.8333, 0.6667, 0.2191], ["Ga", 0.8333, 0.1667, 0.2191], ["N", 0.1667, 0.6667, 0.2326], ["N", 0.3333, 1.0, 0.2326], ["N", 0.1667, 0.1667, 0.2326], ["N", 0.3333, 0.5, 0.2326], ["N", 0.5, 0.8333, 0.2326], ["N", 0.5, 0.3333, 0.2326], ["N", 0.6667, 0.6667, 0.2326], ["N", 0.8333, 1.0, 0.2326], ["N", 0.6667, 0.1667, 0.2326], ["N", 0.8333, 0.5, 0.2326], ["N", 0.0, 0.8333, 0.2326], ["N", 1.0, 0.3333, 0.2326], ["H", 0.3333, 1.0, 0.2541], ["H", 0.1667, 0.1667, 0.2541], ["H", 0.3333, 0.5, 0.2541], ["H", 0.5, 0.8333, 0.2541], ["H", 0.6667, 0.6667, 0.2541], ["H", 0.6667, 0.1667, 0.2541], ["H", 0.8333, 0.5, 0.2541], ["H", 0.0, 0.8333, 0.2541], ["H", 1.0, 0.3333, 0.2541], ["O", 0.5563, 0.1529, 0.7577], ["Nb", 0.1659, 0.2836, 0.7505], ["O", 0.6522, 0.4219, 0.8541], ["O", 0.0063, 0.6162, 0.9132], ["O", 0.4073, 0.8867, 0.8331], ["O", 0.7456, 0.5294, 0.7243], ["O", 0.1527, 0.487, 0.8212], ["Be", 0.8278, 0.8836, 0.6435], ["O", 0.434, 0.2986, 0.8223], ["O", 0.7084, 0.7349, 0.7181], ["Nb", 0.5125, 0.698, 0.9379], ["Be", 0.7426, 0.5638, 0.8363], ["Be", 0.0154, 0.8319, 0.9492], ["O", 0.2114, 0.8287, 0.764], ["O", 0.1043, 0.7067, 0.8188], ["O", 0.7886, 0.1446, 0.6286], ["Be", 0.9474, 0.2487, 0.7027], ["O", 0.8455, 0.1716, 0.9625], ["O", 0.4555, 0.1316, 0.8605], ["O", 0.0125, 0.1601, 0.7685], ["Nb", 0.8768, 0.4773, 0.7145], ["Be", 0.8412, 0.5031, 0.6442], ["Be", 0.1939, 0.6656, 0.6906], ["Be", 0.2774, 0.5164, 0.6485], ["O", 0.9693, 0.9524, 0.6275], ["O", 0.5336, 0.8097, 0.6754], ["O", 0.9715, 0.4867, 0.8654], ["Be", 0.7492, 0.897, 0.8343], ["O", 0.4442, 0.2584, 0.9074], ["Be", 0.7144, 0.5002, 0.8812], ["O", 0.3488, 0.2258, 0.6296], ["O", 0.5475, 0.7019, 0.7605], ["O", 0.3294, 0.9739, 0.7163], ["O", 0.44, 0.944, 0.6309], ["O", 0.6777, 0.821, 0.6301], ["O", 0.5619, 0.948, 0.7256], ["Nb", 0.7843, 0.5435, 0.7745], ["Be", 0.848, 0.0261, 0.7784], ["Nb", 0.8735, 0.9206, 0.7099], ["O", 0.4446, 0.7982, 0.916], ["Be", 0.2919, 0.8725, 0.6427], ["Nb", 0.4327, 0.3522, 0.6593], ["Be", 0.3773, 0.3959, 0.8323], ["O", 0.4755, 0.9935, 0.9617], ["O", 0.8864, 0.0886, 0.7024], ["O", 0.7458, 0.1043, 0.7824], ["Nb", 0.296, 0.4942, 0.8848], ["Be", 0.0845, 0.9327, 0.6421], ["O", 0.6467, 0.8194, 0.9623], ["Be", 0.0532, 0.4277, 0.6517], ["Be", 0.5567, 0.6577, 0.8227], ["O", 0.9787, 0.88, 0.9162], ["Be", 0.7877, 0.7776, 0.7986], ["O", 0.8756, 0.3545, 0.9164], ["O", 0.5139, 0.5328, 0.9613], ["O", 0.0455, 0.6242, 0.705], ["O", 0.9412, 0.3052, 0.672], ["O", 0.606, 0.1026, 0.6778], ["Be", 0.0028, 0.4776, 0.8968], ["Nb", 0.8651, 0.5115, 0.937], ["Be", 0.2282, 0.4432, 0.6964], ["O", 0.0939, 0.345, 0.718], ["O", 0.681, 0.3265, 0.6311], ["O", 0.965, 0.4635, 0.9641], ["O", 0.1582, 0.8575, 0.6288], ["O", 0.2509, 0.4604, 0.7706], ["Nb", 0.829, 0.8089, 0.8891], ["O", 0.3053, 0.4042, 0.6697], ["Be", 0.2675, 0.8417, 0.7349], ["O", 0.7006, 0.4873, 0.9137], ["O", 0.4241, 0.5117, 0.9138], ["O", 0.1529, 0.4081, 0.6288], ["Nb", 0.2647, 0.8196, 0.8007], ["O", 0.0211, 0.9716, 0.9625], ["Be", 0.7031, 0.7743, 0.7498], ["O", 0.5884, 0.7985, 0.8363], ["O", 0.3085, 0.7352, 0.7214], ["Nb", 0.755, 0.2397, 0.6561], ["Nb", 0.6842, 0.1105, 0.7455], ["Be", 0.5474, 0.2726, 0.8432], ["O", 0.5884, 0.1853, 0.8171], ["O", 0.3456, 0.986, 0.9097], ["O", 0.6677, 0.7519, 0.9092], ["O", 0.8428, 0.5456, 0.8123], ["O", 0.6624, 0.372, 0.9606], ["O", 0.354, 0.6894, 0.9611], ["Be", 0.6686, 0.5823, 0.646], ["Nb", 0.2363, 0.0675, 0.7025], ["O", 0.5345, 0.4989, 0.6282], ["Nb", 0.9915, 0.4897, 0.8279], ["O", 0.3301, 0.6956, 0.7879], ["O", 0.2817, 0.8109, 0.6727], ["O", 0.8175, 0.272, 0.7223], ["O", 0.6062, 0.3971, 0.7753], ["Be", 0.4123, 0.1228, 0.8907], ["O", 0.7873, 0.942, 0.7492], ["O", 0.6112, 0.5283, 0.6761], ["O", 0.8893, 0.6777, 0.9606], ["O", 0.8224, 0.9262, 0.805], ["O", 0.4181, 0.2224, 0.6861], ["O", 0.8016, 0.7238, 0.7691], ["O", 0.8034, 0.4349, 0.6758], ["O", 0.8112, 0.6203, 0.6322], ["O", 0.8651, 0.3118, 0.8166], ["O", 0.1416, 0.3481, 0.9617], ["Be", 0.0055, 0.017, 0.9328], ["O", 0.908, 0.4985, 0.7574], ["O", 0.3364, 0.0272, 0.8037], ["O", 0.2266, 0.2133, 0.7201], ["O", 0.8379, 0.9288, 0.8622], ["O", 0.297, 0.3671, 0.8606], ["O", 0.3069, 0.2344, 0.7703], ["O", 0.3536, 0.5183, 0.7193], ["O", 0.996, 0.1382, 0.9204], ["Be", 0.4535, 0.0474, 0.8337], ["Nb", 0.373, 0.6352, 0.7482], ["Nb", 0.4413, 0.2143, 0.7883], ["O", 0.8493, 0.8528, 0.6735], ["Be", 0.6772, 0.5954, 0.7047], ["Be", 0.4525, 0.7881, 0.8469], ["Nb", 0.5081, 0.3709, 0.9378], ["O", 0.6941, 0.6539, 0.8186], ["O", 0.3885, 0.6523, 0.6315], ["Be", 0.2865, 0.5395, 0.8031], ["Nb", 0.9866, 0.2833, 0.9378], ["O", 0.1694, 0.834, 0.9583], ["O", 0.1886, 0.5364, 0.6746], ["O", 0.413, 0.5316, 0.8168], ["Nb", 0.345, 0.8733, 0.9371], ["O", 0.0478, 0.9417, 0.7197], ["O", 0.8112, 0.6551, 0.8689], ["O", 0.9619, 0.4795, 0.6327], ["O", 0.3765, 0.2387, 0.962], ["Be", 0.5302, 0.7642, 0.6442], ["O", 0.1604, 0.0177, 0.668], ["Be", 0.7265, 0.1969, 0.8067], ["O", 0.1252, 0.4418, 0.904], ["O", 0.3578, 0.6578, 0.8663], ["Nb", 0.4683, 0.9162, 0.6893]]}, "definitions": "The barrier for holes is the channel's valence edge less the insulator's, and that for electrons is the insulator's conduction edge less the channel's. By our own rule, the glass's valence edge passes over one filled level for every 20 anions, which in oxides usually puts it 0.2 to 0.7 eV under the highest, and with nitrogen can put it further. Its conduction edge passes over up to as many empty levels that are spread over fewer than ten atoms.", "run_times": ["r²SCAN and HSE06 on the channel's crystal (4 atoms): 11 s on 16 vCPUs (Intel Xeon).", "melt, quench and vibrations of the glass with PET-MAD, 6 runs (117 atoms): 2,895 to 3,634 s each on 4 vCPUs (AMD EPYC).", "r²SCAN relaxation of the glass in the DFT code, 6 runs (117 atoms): 125 to 491 s each on 16 vCPUs (AMD EPYC).", "levels of the glass in the DFT code, once with HSE06 and twice with dielectric-dependent PBE0, 6 runs (117 atoms): 231 to 994 s each on 16 vCPUs (AMD EPYC, Intel Xeon).", "melt and quench of the insulator on the channel with PET-MAD, 10 runs (307 atoms): 1,601 to 3,157 s each on 16 vCPUs (AMD EPYC).", "r²SCAN relaxation of the stack in the DFT code, 10 runs (397 atoms): 401 to 808 s each on 16 vCPUs (AMD EPYC)."]}